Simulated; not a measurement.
{"formula": "Ba6AgP", "space_group": "P-31c", "property": "Bader charges", "method": {"name": "r²SCAN, with Bader's analysis of the density", "program": "our DFT code", "known_error": "In our tests on over 100 crystals, our DFT code's and VASP's mean charges of an element differed by 0.01 e in the median, and by about 0.3 e at most, in perchlorates, where our DFT code's match a calculation with all the electrons."}, "notes": ["A Bader charge is not an oxidation state: in a salt it's usually smaller, and in an alloy it also counts how the atoms share the space.", "Our own script averages the atoms' charges, and gives any maximum of the density on a bond between two like atoms of a non-metal or metalloid to those atoms.", "Electrons between the atoms, as in an electride, count as an atom's unless the density has a maximum there.", "The remaining notes are on the crystal's structure and ground state.", "r²SCAN can give a metal moments that are too large, or that the real one lacks, and can choose the wrong order."], "structure": {"cell": {"a": 8.071, "c": 15.467}, "sites": [["Ba", "12i", 0.0014, 0.3183, 0.6219], ["Ag", "2c", "1/3", "2/3", 0.25], ["P", "2b", 0, 0, 0]], "relaxed_in": "r²SCAN", "starting_structure": "a calculated one from the Alexandria database"}, "values": {"mean_charges_e": {"Ba": 0.72, "Ag": -1.92, "P": -2.04}, "mean_basin_volumes_Å3": {"Ba": 52.3, "Ag": 63.8, "P": 45.8}, "electrons_outside_the_atoms_per_formula_unit": null}, "ground_state": {"method": "r²SCAN", "program": "our DFT code", "energy_above_hull_meV_per_atom": null, "magnetic_order": "ferrimagnetic"}, "notes_on_the_results": {"notes": ["The density has maxima away from the nuclei, whose electrons belong to no atom.", "Some maxima of the density away from the nuclei are so faint that a small change of the density could remove them, so we give no value for the electrons outside the atoms. Summed over a formula unit's atoms, the charges equal the number of those electrons, so the mean charges share that doubt.", "The basins leave out 3% of the cell, where the density is under 0.001 electrons per bohr³ or belongs to no atom."]}, "run_times": {"this_property": ["Our DFT code, r²SCAN single point with Bader charges (16 atoms, 144 k-points, spin-polarised): 1.7 min on 16 vCPUs (Intel Xeon)."]}}